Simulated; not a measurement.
{"fragment": "SiCl3N(C(CH3)(NCH(CH3)2))(CH(CH3)2)", "formula": "SiC8H17N2Cl3", "face": "CoSi₂(110)", "about": "Part of a network of reactions for the thermal atomic layer deposition of CoSi2 on itself. The slab was cut from the crystal at rev-vdW-DF2's lattice (a = 5.349 Å), and is 7.6 Å thick, with its lowest 60% of atoms held and Co and Si outermost. In rev-vdW-DF2 its surface energy is 16% above that of the lowest face that was tried, (111), at chemical potentials midway between those of the film's equilibria with its two neighbouring solids. In rev-vdW-DF2's tests of this slab with Cl, CO and an adatom, a finer k-mesh than the energies' moved an energy of adsorption by up to 0.03 eV (1.8%), a wider cell (where the site was the same) by 0.02 eV (1.3%), and more held layers by 0.03 eV (1.8%), where the percentages are of those energies' mean size.", "method": "Plane-wave PAW DFT. rev-vdW-DF2 made the structures and vibrations, from starts that learned potentials proposed, and r²SCAN+rVV10, optB88-vdW and RPBE are single points on those structures. optB88-vdW is close kin to rev-vdW-DF2, so their agreement shows little, and RPBE has no dispersion, so it binds large fragments too weakly. A star marks what is adsorbed. Each fragment is alone in its cell on a clean face, where a film that grows is crowded and rough. Energies are electronic, with no zero-point energy unless they say so. The slab is Co40Si80, with its lowest 72 atoms held, in a cell of 1.62 nm² by 27.5 Å, with a dipole correction. Its k-mesh is 2×2 shifted for structures and 2×2 shifted for energies, which are extrapolated from a Gaussian smearing of 0.2 eV. Each energy had a search for lower electronic states. rev-vdW-DF2's also tested for a magnet, and the other methods have spin only where it found one. Free molecules and solids were relaxed in rev-vdW-DF2 too, in cells and meshes of their own, and each method has one cutoff for them and the slab. Atoms count as bonded within 1.22 times the sum of their covalent radii plus 0.1 Å, and hollows of different stacking aren't told apart. Wavenumbers are with the slab held still, so by the reduced mass the stretch of a bond to one of its atoms is too low, by up to about half where that atom is much the lighter.", "search": "The learned potential PET-MAD relaxed 112 starts, which were made by bringing the free molecule down onto the face, so a form that lies behind a barrier isn't among them. It then tried 96 changes to the lowest. Another learned potential relaxed 144 more starts. DFT relaxed 4 of the proposed structures.", "known_errors": ["Against 9 binding energies of H, O and small molecules on Ru, Rh and Ir, derived from measurements, the mean absolute error was 0.33 eV (29% of the mean size) in rev-vdW-DF2, 0.49 (43%) in r²SCAN+rVV10, 0.33 (29%) in optB88-vdW and 0.29 (25%) in RPBE. In rev-vdW-DF2, all of them were too strong. RPBE's error is mostly that of NH₃ and two alkanes, which it binds too weakly or not at all. In rev-vdW-DF2, 7 differences between them of over 0.2 eV (0.61 on average) were 25% off, and 100% had the right sign. So rev-vdW-DF2 missed our pass mark (0.2 eV and 25%, with differences under 50% off and 85% right in sign). Trends between faces are barely tested. No measured case had a halogen, a precursor or a large ligand, or was on Mo or a compound.", "A random 75 early fragments were searched again, about three times as hard and from another seed. In rev-vdW-DF2 that found a state over 0.1 eV lower (3% of a mean formation energy) in 6 of them, by at most 0.8 eV. The larger ones among them had had about 50 to 65 starts on PET-MAD, where later ones have 112."], "in_rev-vdW-DF2": {"bonded": "no bond to the slab", "bonds_to_the_slab_Å": "none, and the nearest contact is 2.38 Å", "own_bonds_Å": {"C1–C5": 1.5, "C5–N6": 1.28, "N6–C7": 1.45, "C7–C9": 1.53, "C7–C13": 1.53, "C5–N17": 1.41, "N17–C18": 1.51, "C18–C20": 1.53, "C18–C24": 1.53, "N17–Si28": 1.72, "Si28–Cl29": 2.09, "Si28–Cl30": 2.05, "Si28–Cl31": 2.06}, "bader_charge_e": -0.07, "bader_charges_e": {"C1": -0.01, "C5": 1.03, "N6": -1.12, "C7": 0.37, "C9": 0.02, "C13": 0.02, "N17": -1.47, "C18": 0.31, "C20": 0.02, "C24": 0.03, "Si28": 2.9, "Cl29": -0.73, "Cl30": -0.74, "Cl31": -0.73}, "work_function_eV": {"clean": 5.1, "with_it": 4.73}, "largest_move_of_a_slab_atom_Å": 0.1, "poses_and_their_eV_above_it_on_the_structures_mesh": [["no bond to the slab", 0.0], ["N to 1 Co", 0.03]], "structure_Å": "C1 0.00 0.00 3.14; H2 0.30 -0.98 2.74; H3 -0.76 -0.16 3.92; H4 -0.48 0.55 2.32; C5 1.19 0.74 3.68; N6 2.37 0.24 3.83; C7 2.71 -1.11 3.43; H8 2.33 -1.32 2.39; C9 4.24 -1.21 3.38; H10 4.66 -0.43 2.73; H11 4.55 -2.19 2.99; H12 4.66 -1.07 4.39; C13 2.15 -2.17 4.38; H14 2.52 -1.99 5.40; H15 2.47 -3.18 4.06; H16 1.05 -2.17 4.41; N17 0.99 2.08 4.08; C18 2.16 2.86 4.63; H19 1.74 3.86 4.86; C20 3.25 3.10 3.58; H21 3.97 3.84 3.96; H22 2.81 3.50 2.65; H23 3.78 2.17 3.34; C24 2.68 2.31 5.96; H25 3.22 1.37 5.81; H26 3.36 3.05 6.40; H27 1.85 2.15 6.66; Si28 -0.40 3.09 4.08; Cl29 -0.04 4.81 2.94; Cl30 -2.17 2.32 3.39; Cl31 -0.79 3.78 5.97"}, "run_times": ["a search for a fragment's poses with the learned potential PET-MAD (151 atoms): 2,411 s on 16 vCPUs (AMD EPYC).", "relaxations with a learned potential, and not DFT (151 atoms): 34 s on one shared H100.", "rev-vdW-DF2 relaxation of a slab, 5 runs (120 to 151 atoms): 55 to 787 s each on 16 vCPUs (AMD EPYC, Intel Xeon).", "rev-vdW-DF2 single point on a slab, with a search for lower electronic states, 4 runs (120 to 151 atoms): 70 to 998 s each on 16 vCPUs (AMD EPYC, Intel Xeon).", "r²SCAN+rVV10 single point on a slab, with a search for lower electronic states, 2 runs (120 to 151 atoms): 239 to 343 s each on 16 vCPUs (AMD EPYC, Intel Xeon).", "optB88-vdW single point on a slab, with a search for lower electronic states, 2 runs (120 to 151 atoms): 33 to 77 s each on 16 vCPUs (AMD EPYC).", "RPBE single point on a slab, with a search for lower electronic states, 2 runs (120 to 151 atoms): 49 to 67 s each on 16 vCPUs (AMD EPYC).", "rev-vdW-DF2 force constants of an adsorbate by finite differences in the DFT code, 6 runs (151 atoms): 734 to 3,340 s each on 16 vCPUs (AMD EPYC, Intel Xeon)."]}